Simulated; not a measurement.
{"formula": "BaErFe4O7", "space_group": "C2", "property": "lattice thermal conductivity", "of": {"temperature_K": 300}, "method": {"name": "harmonic phonons by finite displacements in r²SCAN+U", "program": "Our DFT code for the forces and phonopy 4.13 for the interpolation, with our own scripts for the force constants and sums", "known_error": "In our tests of r²SCAN, 11 of 136 crystals with a measured structure had an imaginary mode, and in 7 crystals whose lowest mode was at 20i to 73i cm⁻¹, VASP's lay within 9 cm⁻¹ of it."}, "notes": ["Wavevectors q are in the reciprocal axes of the conventional cell. After ≡ comes the shortest equivalent one.", "Our tests of these vibrations against measurement had no crystal with a partly filled 4f shell in the core.", "The remaining notes are on the crystal's structure and ground state.", "Er is calculated as trivalent, with its 4f electrons held in the core, so their moment and levels are left out. Its PAW file is pslibrary's, regenerated with an added f projector that was set by agreement with VASP.", "In our tests on oxides, the gap in r²SCAN with a U missed measured ones by 0.5 eV on average, and was about as often too wide as too narrow.", "r²SCAN+U can choose the wrong magnetic order, or give one to a crystal that really has none.", "With a U, an order of the d orbitals can distort a crystal far more than it really does."], "caution": "Some of these results are doubtful; see the notes after them.", "values": {"conductivity_W_per_m_K": null}, "structure": {"cell": {"a": 8.521, "b": 9.357, "c": 6.022, "beta": 132.42}, "sites": [["Ba", "2a", 0, 0, 0], ["Er", "2b", 0, 0.7479, 0.5], ["Fe", "4c", 0.0233, 0.354, 0.7465], ["Fe", "4c", 0.2452, 0.6123, 0.2606], ["O", "2a", 0, 0.4788, 0], ["O", "2b", 0, 0.5038, 0.5], ["O", "2b", 0, 0.9839, 0.5], ["O", "4c", 0.2001, 0.2235, 0.4104], ["O", "4c", 0.2004, 0.7703, 0.9988]], "relaxed_in": "r²SCAN+U (U = 2.5 eV on Fe)", "starting_structure": "a calculated one from the Materials Project"}, "ground_state": {"method": "r²SCAN+U", "program": "our DFT code", "energy_above_hull_meV_per_atom": 47, "magnetic_order_without_4f_moments": "antiferromagnetic"}, "notes_on_the_results": {"notes": ["No conductivity was calculated, since the Boltzmann equation needs every phonon to be real.", "There are imaginary modes at 4 of the 6 wavevectors that were calculated. The lowest calculated mode is 134i cm⁻¹ at the zone-boundary point q = (1, 0, 0) ≡ (0, 1, 0). It has 63% of its kinetic energy on Fe and 37% on O. So the crystal would distort at 0 K, unless zero-point motion prevents it. Heat can make such a structure stable, which harmonic phonons can't show.", "Its d or f orbitals are ordered, and how its modes split depends on which of their states the search found.", "The remaining notes are on the crystal's structure and ground state.", "The crystal's relaxation began in space group I-4 with 13 atoms in the primitive cell, and didn't keep that symmetry.", "The lowest calculated mixture of competing phases rests on the fitted energy of Fe, with which that metal's compounds are usually off by 0.1 eV for each of its atoms, and seldom by over 0.3. Alloys and other metal-rich compounds of Fe are left out in r²SCAN+U, and one of them might lower the mixture."]}, "run_times": {"this_property": ["Our DFT code, r²SCAN+U single point, 188 runs (spin-polarised): from 19 s (26 atoms, 64 k-points) to 4.5 min (52 atoms, 32 k-points) on 16 vCPUs, summing to 3.9 h.", "Our DFT code, PBEsol+U single point, 2 runs (26 atoms, 30 k-points, spin-polarised): 3.1 to 4.9 min each on 4 vCPUs (Intel Xeon).", "Our DFT code, PBEsol+U single point (26 atoms, 120 k-points, spin-polarised): 95 s on 16 vCPUs (AMD EPYC).", "Our DFT code, PBEsol+U search for the lowest filling of the orbitals (26 atoms, 8 k-points, spin-polarised, light settings): 98 s on 4 vCPUs (Intel Xeon).", "Our DFT code, PBEsol+U relaxation (26 atoms, 30 k-points, spin-polarised, 8 steps): 5.7 min on 16 vCPUs (Intel Xeon).", "Our DFT code, PBEsol+U single point with band energies, 2 runs (26 atoms, 120 k-points, spin-polarised): 88 s (bands at 32 k-points) and 1.9 min (bands at 76 k-points) on 16 vCPUs (AMD EPYC).", "Our DFT code, PBEsol+U DFPT permittivity and Born charges with their ground state (26 atoms, 72 k-points, 288-point k-mesh for the field's response in a reduced basis, spin-polarised): 14 min on 32 vCPUs (Intel Xeon).", "phonopy, phonon spectrum and thermal properties from given force constants (13 atoms): 8 s on 4 vCPUs (AMD EPYC).", "phonopy, phonon density of states from given force constants (13 atoms): 4 s on 4 vCPUs (AMD EPYC).", "Together these used 73 vCPU-hours."]}}